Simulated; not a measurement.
{"layers_of": "acac", "formula": "C5H7O2", "series": "Only the coverage changes.", "abbreviations": {"acac": "acetylacetonate, C5H7O2"}, "face": "IrSi(011)", "about": "Part of a network of reactions for the thermal atomic layer deposition of IrSi on itself. The slab was cut from the crystal at rev-vdW-DF2's lattice (a = 5.556, b = 3.295, c = 6.265 Å), and is 7.4 Å thick, with its lowest 50% of atoms held and Si outermost. In rev-vdW-DF2 it had the lowest surface energy, by only 1 to 3%, of 38 endings of 9 low-index faces that aren't polar, each in its smallest cell, at chemical potentials midway between those of the film's equilibria with its two neighbouring solids. In rev-vdW-DF2's tests of this slab with Cl, CO and an adatom, a finer k-mesh than the energies' moved an energy of adsorption by up to 0.03 eV (1.6%), and more held layers by 0.07 eV (4.1%), where the percentages are of those energies' mean size.", "method": "Plane-wave PAW DFT in our DFT code. rev-vdW-DF2 made the structures and vibrations, from starts that learned potentials proposed, and r²SCAN+rVV10, optB88-vdW and RPBE are single points on those structures. optB88-vdW is close kin to rev-vdW-DF2, so their agreement shows little. RPBE has no dispersion, so it binds large fragments too weakly, to the slab and to each other. A star marks what is adsorbed. Energies are electronic, with no zero-point energy unless they say so. PET-MAD ran with D3 dispersion. The slab is Ir48Si48, with its lowest 48 atoms held, in a cell of 1.57 nm² by 27.5 Å, with a dipole correction. Its k-mesh is 2×2 shifted for structures and 2×2 shifted for energies, which are extrapolated from a Gaussian smearing of 0.2 eV. Each energy had a search for lower electronic states. rev-vdW-DF2's also tested for a magnet, and the other methods have spin only where it found one. Each layer is the lowest that was found with every copy whole and touching the slab, and with no atom of the slab over about 1.8 Å from its site. It has to repeat with the cell, so an order that doesn't fit is missed. Copies may not come within bonding distance, of about 1.25 single bonds, except by metal, Si or B atoms, or as bare P. Nothing here tests a layer against breaking up, or against a compound of the film. The cell holds only a few copies, and some counts can't pack evenly in it. So where the binding jumps, and by how much, depends on the cell as well as on the ligand. ", "known_errors": ["Against 9 binding energies of H, O and small molecules on Ru, Rh and Ir, derived from measurements, the mean absolute error was 0.33 eV (29% of the mean size) in rev-vdW-DF2, 0.49 (43%) in r²SCAN+rVV10, 0.33 (29%) in optB88-vdW and 0.29 (25%) in RPBE. In rev-vdW-DF2, all of them were too strong. RPBE's error is mostly that of NH₃ and two alkanes, which it binds too weakly or not at all. In rev-vdW-DF2, 7 differences between them of over 0.2 eV (0.61 on average) were 25% off, and 100% had the right sign. So rev-vdW-DF2 missed our pass mark (0.2 eV and 25%, with differences under 50% off and 85% right in sign). Trends between faces are barely tested. No measured case had a halogen, a precursor or a large ligand, or was on Mo or a compound.", "Against the 7 densest layers seen in vacuum on Ru and Rh, the mean absolute error was 0.10 of a layer (17% of the mean size) in rev-vdW-DF2, 0.14 (23%) in r²SCAN+rVV10, 0.10 (17%) in optB88-vdW and 0.08 (14%) in RPBE. Ours end where one more molecule binds by under 30 kT, partly at assumed temperatures, and Cl's and Br's were 56% and 31% too dense in rev-vdW-DF2, though slow sticking may limit the measured ones. Against 2 measured falls of binding with coverage on Ru, the mean absolute error was 0.18 eV (41% of the mean size) in rev-vdW-DF2, 0.15 (34%) in r²SCAN+rVV10, 0.18 (40%) in optB88-vdW and 0.07 (16%) in RPBE. So rev-vdW-DF2 met our pass mark (20% in the layers, and 0.2 eV and 50% in the falls). No measured case was of a large ligand, or on Mo or a compound.", "For 42 random fragments and faces, a search twice as long from another seed differed by 0.010 eV a copy on average over 216 counts (4% of their mean change with coverage), and 0.24 at worst, where no atom of the slab had moved by over 0.8 Å. Where one had, it was 0.037 eV a copy on average over 69 counts (11% of their mean change with coverage), and 0.23 at worst.", "In 54 random cases with no spin in the narrower cells, VASP's r²SCAN+rVV10 gave the changes in a copy's mean energy with coverage within 0.011 eV of this program's on average (2.4% of their mean size), and 0.05 eV at worst."], "search": "At each count the learned potential PET-MAD began 80 to 112 relaxations, of ordered and random arrangements and of changes to the lowest. Another learned potential also ranked the lowest, with short anneals. DFT relaxed up to 5 of each count, and a lower one may exist.", "reaction": "5 CH4(g) + 2 H2O(g) → acac* + 8.5 H2(g)", "how_to_read": "A further copy's energy is the mean for those added since the row before. Structures have z from the clean slab's highest atom, and leave out H. Distances between copies leave out H.", "clean_face_in_rev-vdW-DF2": {"sides_Å": [[13.18, 0.0], [-5.57, 11.94]], "repeats_of_its_smallest_cell": 4, "work_function_eV": 4.95, "highest_atoms_Å": "Si 3.93 8.14 -1.54; Si -0.75 11.13 -1.54; Si 8.62 5.16 -1.54; Si 0.13 2.17 -1.54; Si 5.28 11.49 -1.54; Si 6.16 2.53 -1.54; Si -3.21 8.50 -1.54; Si 1.47 5.52 -1.54; Ir 6.87 0.32 -0.82; Ir 2.18 3.30 -0.82; Ir 5.99 9.27 -0.82; Ir -2.50 6.29 -0.82; Ir 1.63 7.85 -0.82; Ir -3.06 10.84 -0.82; Ir 6.31 4.87 -0.82; Ir 11.00 1.88 -0.82; Ir 7.51 11.87 -0.60; Ir 8.39 2.92 -0.60; Ir -0.98 8.88 -0.60; Ir 3.71 5.90 -0.60; Ir 3.34 10.33 -0.60; Ir 4.22 1.38 -0.60; Ir 8.02 7.35 -0.60; Ir -0.47 4.36 -0.60; Si 1.00 10.04 0.00; Si 1.89 1.09 0.00; Si 5.69 7.06 0.00; Si 10.38 4.07 0.00; Si 9.12 0.68 0.00; Si 4.43 3.66 0.00; Si 8.24 9.63 0.00; Si -0.25 6.65 0.00"}, "layers": [{"copies": 1, "per_nm²": 0.6, "each_further_copy_eV": {"rev-vdW-DF2": 3.46, "r²SCAN+rVV10": 3.75, "optB88-vdW": 3.43, "RPBE": 5.89, "range": "2.46 eV, 60% of their mean size (0.32 eV without RPBE)", "signs": "agree"}, "in_rev-vdW-DF2": {"copies_by_their_bonds": {"C to 1 Ir (×3); O to 1 Si (×2)": 1}, "bonds_to_the_slab_Å": {"C–Ir": "2.18 to 2.42", "O–Si": "1.69 to 1.72"}, "mean_bader_charge_e": -1.6, "work_function_eV": 4.73, "largest_move_of_a_slab_atom_Å": 0.19, "structure_Å": "C 9.30 2.01 2.69; C 8.76 3.12 1.83; O 9.65 4.18 1.75; C 7.38 3.15 1.53; C 6.40 4.28 1.39; C 6.69 5.42 2.35; O 5.08 3.73 1.70"}}, {"copies": 2, "per_nm²": 1.3, "each_further_copy_eV": {"rev-vdW-DF2": 3.4, "r²SCAN+rVV10": 3.74, "optB88-vdW": 3.34, "RPBE": 5.84, "range": "2.50 eV, 61% of their mean size (0.40 eV without RPBE)", "signs": "agree"}, "mean_of_all_copies_eV": {"rev-vdW-DF2": 3.43, "r²SCAN+rVV10": 3.75, "optB88-vdW": 3.39, "RPBE": 5.86}, "in_rev-vdW-DF2": {"copies_by_their_bonds": {"C to 1 Ir (×3); O to 1 Si (×2)": 2}, "bonds_to_the_slab_Å": {"C–Ir": "2.18 to 2.42", "O–Si": "1.69 to 1.73"}, "to_the_nearest_other_copy_Å": "4.86", "mean_bader_charge_e": -1.62, "work_function_eV": 4.55, "largest_move_of_a_slab_atom_Å": 0.19, "structure_Å": "C 9.29 1.96 2.68; C 8.74 3.08 1.82; O 9.64 4.14 1.74; C 7.37 3.11 1.52; C 6.38 4.24 1.37; C 6.66 5.37 2.34; O 5.06 3.68 1.68; C -0.08 7.93 2.68; C -0.63 9.05 1.83; O 0.27 10.11 1.74; C -2.01 9.08 1.52; C -2.99 10.21 1.37; C -2.71 11.34 2.34; O -4.31 9.65 1.67"}}, {"copies": 3, "per_nm²": 1.9, "each_further_copy_eV": {"rev-vdW-DF2": 3.57, "r²SCAN+rVV10": 4.06, "optB88-vdW": 3.1, "RPBE": 5.39, "range": "2.29 eV, 57% of their mean size (0.96 eV without RPBE)", "signs": "agree"}, "mean_of_all_copies_eV": {"rev-vdW-DF2": 3.48, "r²SCAN+rVV10": 3.85, "optB88-vdW": 3.29, "RPBE": 5.71}, "in_rev-vdW-DF2": {"copies_by_their_bonds": {"O to 1 Si (×2)": 2, "C to 1 Ir (×3); O to 1 Si (×2)": 1}, "bonds_to_the_slab_Å": {"C–Ir": "2.18 to 2.37", "O–Si": "1.70 to 1.78"}, "to_the_nearest_other_copy_Å": "3.33 to 3.63", "mean_bader_charge_e": -1.24, "work_function_eV": 3.75, "largest_move_of_a_slab_atom_Å": 0.25, "structure_Å": "C -0.13 2.04 2.73; C 1.30 2.31 2.45; O 1.96 1.36 1.82; C 1.91 3.50 2.88; C 3.20 3.99 2.66; C 3.62 5.28 3.26; O 4.10 3.42 1.88; C 6.79 7.76 2.66; C 8.03 7.74 1.79; O 8.63 9.00 1.75; C 8.64 6.50 1.51; C 10.08 6.09 1.38; C 10.98 6.83 2.36; O 10.15 4.66 1.69; C 4.43 -1.11 2.83; C 5.83 -0.75 2.48; O 6.49 -1.68 1.81; C 6.36 0.50 2.81; C 7.60 1.07 2.48; C 7.82 2.51 2.73; O 8.57 0.42 1.87"}}, {"copies": 4, "per_nm²": 2.5, "each_further_copy_eV": {"rev-vdW-DF2": 3.77, "r²SCAN+rVV10": 4.35, "optB88-vdW": 3.27, "RPBE": 5.5, "range": "2.23 eV, 53% of their mean size (1.08 eV without RPBE)", "signs": "agree"}, "mean_of_all_copies_eV": {"rev-vdW-DF2": 3.55, "r²SCAN+rVV10": 3.98, "optB88-vdW": 3.29, "RPBE": 5.66}, "in_rev-vdW-DF2": {"copies_by_their_bonds": {"O to 1 Si (×2)": 4}, "bonds_to_the_slab_Å": {"O–Si": "1.76 to 1.77"}, "to_the_nearest_other_copy_Å": "3.36 to 3.37", "mean_bader_charge_e": -1.11, "work_function_eV": 3.14, "largest_move_of_a_slab_atom_Å": 0.22, "structure_Å": "C -2.80 8.51 2.54; C -3.42 9.85 2.33; O -4.65 9.86 1.82; C -2.83 10.99 2.89; C -3.18 12.34 2.79; C -2.66 13.34 3.77; O -3.94 12.86 1.85; C 6.51 2.46 2.56; C 5.94 3.82 2.34; O 4.71 3.86 1.82; C 6.57 4.95 2.87; C 6.25 6.31 2.78; C 6.83 7.30 3.73; O 5.47 6.84 1.86; C 11.24 -0.46 2.55; C 10.63 0.89 2.34; O 9.40 0.90 1.82; C 11.23 2.02 2.89; C 10.88 3.37 2.79; C 11.40 4.38 3.77; O 10.13 3.89 1.85; C 1.83 5.46 2.56; C 1.25 6.81 2.34; O 0.03 6.85 1.82; C 1.88 7.94 2.87; C 1.55 9.30 2.78; C 2.13 10.30 3.73; O 0.78 9.83 1.86"}}, {"copies": 5, "per_nm²": 3.2, "each_further_copy_eV": {"rev-vdW-DF2": 5.74, "r²SCAN+rVV10": 6.12, "optB88-vdW": 5.74, "RPBE": 8.43, "range": "2.69 eV, 41% of their mean size (0.38 eV without RPBE)", "signs": "agree"}, "mean_of_all_copies_eV": {"rev-vdW-DF2": 3.99, "r²SCAN+rVV10": 4.41, "optB88-vdW": 3.78, "RPBE": 6.21}, "in_rev-vdW-DF2": {"copies_by_their_bonds": {"O to 1 Si": 2, "C to 1 Ir (×2); O to 1 Si (×2)": 2, "O to 1 Si (×2)": 1}, "bonds_to_the_slab_Å": {"C–Ir": "2.13 to 2.15", "O–Si": "1.70 to 1.81"}, "to_the_nearest_other_copy_Å": "2.86 to 3.04", "mean_bader_charge_e": -1.06, "work_function_eV": 3.8, "largest_move_of_a_slab_atom_Å": 0.33, "structure_Å": "C 9.55 7.00 5.32; C 9.33 6.20 4.04; O 9.01 6.80 3.00; C 9.55 4.78 4.14; C 9.74 3.88 3.11; C 10.09 2.47 3.45; O 9.67 4.24 1.84; C -0.49 3.92 2.53; C 0.26 4.43 1.33; O 0.36 5.84 1.50; C 1.70 3.76 1.24; C 1.90 2.63 2.15; C 2.32 2.81 3.57; O 1.76 1.40 1.78; C 1.94 8.38 4.12; C 3.04 9.43 4.06; O 4.08 9.29 4.71; C 2.80 10.56 3.17; C 3.78 11.30 2.59; C 5.25 11.09 2.74; O 3.41 12.35 1.81; C -1.38 8.36 2.41; C -1.20 9.41 1.33; O 0.05 10.08 1.55; C -2.40 10.45 1.30; C -3.51 10.14 2.22; C -3.48 10.57 3.64; O -4.60 9.58 1.85; C 6.25 2.38 2.64; C 5.68 3.74 2.42; O 4.57 3.80 1.71; C 6.23 4.86 3.03; C 5.92 6.23 2.89; C 6.18 7.15 4.03; O 5.42 6.81 1.84"}}, {"copies": 8, "per_nm²": 5.1, "each_further_copy_eV": {"rev-vdW-DF2": 5.99, "r²SCAN+rVV10": 6.7, "optB88-vdW": 5.46, "RPBE": 8.31, "range": "2.85 eV, 43% of their mean size (1.24 eV without RPBE)", "signs": "agree"}, "mean_of_all_copies_eV": {"rev-vdW-DF2": 4.74, "r²SCAN+rVV10": 5.27, "optB88-vdW": 4.41, "RPBE": 7.0}, "in_rev-vdW-DF2": {"copies_by_their_bonds": {"O to 1 Si": 5, "C to 1 Si; O to 1 Ir": 2, "C to 1 Si": 1}, "bonds_to_the_slab_Å": {"C–Si": "1.94 to 1.97", "O–Ir": "2.26 to 2.34", "O–Si": "1.70 to 1.74"}, "to_the_nearest_other_copy_Å": "2.58 to 2.92", "mean_bader_charge_e": -0.75, "work_function_eV": 4.28, "largest_move_of_a_slab_atom_Å": 0.25, "structure_Å": "C 2.36 1.18 6.31; C 2.21 0.86 4.83; O 2.73 -0.18 4.37; C 1.37 1.76 4.08; C 1.12 1.77 2.72; C -0.01 2.53 2.15; O 1.89 1.07 1.87; C 5.66 7.27 6.46; C 5.80 6.96 4.98; O 6.50 5.99 4.62; C 5.02 7.80 4.11; C 4.93 7.83 2.73; C 3.86 8.63 2.09; O 5.78 7.18 1.92; C 9.26 1.99 3.24; C 9.22 0.53 3.07; O 9.09 0.08 1.81; C 9.36 -0.41 4.05; C 9.67 -0.26 5.46; C 9.60 1.06 6.19; O 10.04 -1.27 6.10; C -1.55 8.47 3.93; C -1.27 8.08 2.51; O -1.60 8.88 1.62; C -0.72 6.75 2.15; C 0.24 5.98 3.04; C 0.31 6.14 4.53; O 0.94 5.15 2.48; C 10.51 4.85 6.42; C 10.68 4.47 4.95; O 11.63 3.73 4.62; C 9.65 4.96 4.07; C 9.47 4.82 2.72; C 8.19 5.19 2.09; O 10.43 4.35 1.89; C 1.23 10.22 6.41; C 1.27 9.96 4.92; O 1.83 8.94 4.49; C 0.54 10.90 4.09; C 0.36 10.91 2.74; C -0.66 11.81 2.14; O 1.04 10.11 1.90; C 3.43 4.95 4.06; C 3.70 4.78 2.60; O 3.37 5.67 1.81; C 4.29 3.49 2.09; C 5.56 2.94 2.73; C 5.69 2.75 4.22; O 6.46 2.57 1.99; C 8.44 8.68 4.46; C 8.61 8.71 2.97; O 9.15 7.77 2.39; C 8.29 9.92 2.12; C 7.24 10.91 2.50; C 6.88 11.20 3.92; O 6.67 11.57 1.61"}}], "denser_layers": "With 9 copies DFT's relaxations left no such layer: a copy rose out of contact with the slab (1 start). So the last row is where the search ended, and a real layer may saturate before or after it.", "whether_the_methods_agree_on_further_copies": {"margin_eV": 0.05, "on_each_member's_sign": {"agree": 6, "disagree": 0}, "on_each_pair's_order": {"agree": 9, "disagree": 5, "too_close_to_tell": 1}}, "run_times": ["a search for a fragment's layers with the learned potential PET-MAD (236 atoms): 7,846 s on 16 vCPUs (AMD EPYC).", "anneals by molecular dynamics, and relaxations with a learned potential, and not DFT, 7 runs (110 to 222 atoms): 95 to 156 s each on one shared H100.", "relaxations with a learned potential, and not DFT, 7 runs (110 to 222 atoms): 2 to 6 s each on one shared H100.", "rev-vdW-DF2 relaxation of a slab in our DFT code, 25 runs (96 to 222 atoms): 55 to 1,103 s each on 16 vCPUs (AMD EPYC, Intel Xeon).", "rev-vdW-DF2 single point on a slab in our DFT code, with a search for lower electronic states, 8 runs (96 to 208 atoms): 26 to 572 s each on 16 vCPUs (AMD EPYC).", "r²SCAN+rVV10 single point on a slab in our DFT code, with a search for lower electronic states, 7 runs (96 to 208 atoms): 161 to 345 s each on 16 vCPUs (AMD EPYC).", "optB88-vdW single point on a slab in our DFT code, with a search for lower electronic states, 7 runs (96 to 208 atoms): 31 to 281 s each on 16 vCPUs (AMD EPYC, Intel Xeon).", "RPBE single point on a slab in our DFT code, with a search for lower electronic states, 7 runs (96 to 208 atoms): 26 to 68 s each on 16 vCPUs (AMD EPYC, Intel Xeon)."]}